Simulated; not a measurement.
{"formula": "Ca2AuSb", "space_group": "Amm2", "property": "relaxed structure and formation energy", "method": {"name": "r²SCAN+rVV10", "program": "dft"}, "notes": ["A learned potential took the relaxation's first steps, and DFT finished it. No distortion of lower symmetry was looked for, except any that an order of spins or orbitals brings, so the crystal may be unstable against one.", "The values with spin–orbit coupling rest on a further run, with no atom moved. All the others leave it out.", "The hull is built from a list of measured and predicted phases of these elements, in the same method. Most of those were relaxed by a learned potential and then loosely by DFT, which in a few left the potential's cell as it was.", "In our tests the cohesive energies of 22 transition metals missed by 0.4 eV per atom on average, and a compound carries its elements' errors in proportion.", "The states at the Fermi level are averaged over about 0.1 eV.", "A label such as Ca1 counts that element's sites, in the structure's order.", "The formation energy is relative to fcc Ca, fcc Au and rhombohedral Sb."], "structure": {"cell": {"a": 4.522, "b": 4.236, "c": 11.382}, "sites": [["Ca", "2a", 0, 0, 0], ["Ca", "2b", 0.5, 0, 0.2807], ["Au", "2a", 0, 0, 0.7314], ["Sb", "2b", 0.5, 0, 0.5618]], "relaxed_in": "r²SCAN+rVV10", "before_relaxation": {"source": "a calculated one from the Alexandria database", "space_group": "Amm2", "cell": {"a": 4.622, "b": 4.215, "c": 11.52}, "sites": [["Ca", "2a", 0, 0, 0], ["Ca", "2b", 0.5, 0, 0.2797], ["Au", "2a", 0, 0, 0.7324], ["Sb", "2b", 0.5, 0, 0.559]]}}, "values": {"formation_energy_eV_per_atom": -0.978, "energy_above_hull_meV_per_atom": 76, "cohesive_energy_eV_per_atom": 3.74, "band_gap_eV": 0.0, "states_at_fermi_level_per_eV_per_atom": 0.31, "unenhanced_sommerfeld_coefficient_mJ_per_K2_per_mol_of_atoms": 0.73, "density_g_per_cm3": 6.08, "volume_Å3_per_atom": 27.25, "magnetic_order": "none", "formation_energy_with_spin_orbit_eV_per_atom": -0.978, "band_gap_with_spin_orbit_eV": 0.0, "states_at_fermi_level_with_spin_orbit_per_eV_per_atom": 0.3, "dimensions_of_bonding": 3, "is_polar": true, "nearest_neighbours_Å": {"Au–Sb": 2.97, "Ca–Au": 3.06}, "neighbours": {"Ca1": "3 Au (1 at 3.06 and 2 at 3.38 Å) and 4 Sb at 3.18 Å", "Ca2": "4 Au at 3.15 Å and 3 Sb (1 at 3.20 and 2 at 3.27 Å)", "Au": "2 Sb at 2.97 Å and 7 Ca (1 at 3.06, 4 at 3.15 and 2 at 3.38 Å)", "Sb": "2 Au at 2.97 Å and 7 Ca (4 at 3.18, 1 at 3.20 and 2 at 3.27 Å)"}, "shortest_distances_of_other_pairs_Å": {"Ca–Ca": 3.91}, "lowest_mixture_of_other_formulas": [{"formula": "Ca5AuSb3", "space_group": "Cmc2_1", "share_of_atoms": 0.75, "formation_energy_eV_per_atom": -1.164, "structure_is_from": "our own calculations"}, {"formula": "CaAu2", "space_group": "Imma", "share_of_atoms": 0.25, "formation_energy_eV_per_atom": -0.723, "structure_is_from": "the Materials Project"}], "energy_above_that_mixture_meV_per_atom": 76}, "notes_on_the_results": {"notes": ["Another structure of this formula, one from our own calculations in space group P2_1/m, lies 75 meV per atom below the crystal. That structure has a formation energy of −1.053 eV per atom and 27.0 Å³ per atom, and is listed with 8 atoms in its primitive cell. On its own mesh of k-points, that structure's gap is 0.8 eV in r²SCAN+rVV10 (a full calculation, which looks between those k-points, may find it up to 1 eV narrower, or closed).", "No moments survive from a start with parallel spins."], "on_the_method": {"known_error": "On compounds with a large volume per atom in our tests, it missed measured formation enthalpies by 0.06 eV per atom and volumes by 1.7% on average. Its competing phases and elements may have used any of our builds. Put on one zero, their energies agreed within 0.13 meV per atom in nine of ten, but about one magnetic run in fifty ended in another state."}}, "run_times": {"relaxation_and_ground_state": ["The learned potential PET-MAD, first guess at the structure, which DFT may not use (4 atoms): 14 s on 4 vCPUs (AMD EPYC).", "r²SCAN+rVV10 single point, 3 runs (4 atoms): from 9 s (270 k-points, light settings) to 23 s (96 k-points, spin-polarised) on 4 vCPUs (Intel Xeon), summing to 49 s.", "r²SCAN+rVV10 relaxation (4 atoms, 320 k-points, 6 steps): 35 s on 4 vCPUs (Intel Xeon).", "r²SCAN+rVV10 relaxation (4 atoms, 1,944 k-points, 5 steps): 20 s on 16 vCPUs (AMD EPYC).", "r²SCAN+rVV10 single point with band energies (4 atoms, 420 k-points, bands at 318 k-points): 16 s on 16 vCPUs (Intel Xeon).", "r²SCAN+rVV10 single point with density of states (4 atoms, 1,500 k-points): 18 s on 16 vCPUs (Intel Xeon).", "r²SCAN+rVV10+SOC single point with density of states (4 atoms, 1,500 k-points): 23 s on 16 vCPUs (AMD EPYC).", "Together these used 27 vCPU-minutes."]}}